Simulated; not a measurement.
{"formula": "Y3Pt2Ge3", "space_group": "Cmcm", "property": "optical response and colour of a metal", "method": {"name": "r²SCAN", "program": "dft", "known_error": "In our tests on 21 metals, its reflectance near 633 nm missed the measured one by 4 percentage points in the median, but by 19 to 28 in copper, TiN and AuAl₂, and in an earlier test by 38 in VN."}, "notes": ["The spectrum is that of independent particles, without local fields or spin–orbit coupling. The free electrons' damping isn't calculated, but taken as 0.1 eV. The transitions between bands are smeared by 0.1 eV, and their lifetimes, which would smooth peaks and dips, are left out.", "A reflectance is a flat surface's at normal incidence, and the colour is that of its mirror reflection in daylight. They and ε are means over polarisations. The film is free-standing and has that mean ε, and the sunlight is AM1.5G. The sphere is far smaller than the wavelength, and a value for a range is a mean over photon energy.", "The lowest plasmon is taken as the first energy at which ε₁ rises through zero with an ε₂ under 2, or under 5 if that zero is sharp. The strongest peak of energy loss can lie far higher. Over 8 eV ε₁ often grazes zero, so the plasmon can be many eV wide, and another zero could have counted. Its energy hasn't been tested against measurement."], "structure": {"cell": {"a": 4.332, "b": 10.455, "c": 14.415}, "sites": [["Y", "4c", 0, 0.1305, 0.25], ["Y", "8f", 0, 0.4056, 0.1089], ["Pt", "8f", 0, 0.3092, 0.6047], ["Ge", "4c", 0, 0.838, 0.25], ["Ge", "8f", 0, 0.1166, 0.0341]], "relaxed_in": "r²SCAN", "starting_structure": "a calculated one from the Alexandria database"}, "values": {"unscreened_plasma_energy_of_free_electrons_eV": 2.84, "least_unscreened_plasma_energy_over_polarisations_eV": 2.14, "polarisation_of_plasmon_and_onset": "along a", "lowest_plasmon_eV": 15.45, "interband_onset_eV": null, "reflectance_percent": {"450 nm": 45, "550 nm": 45, "633 nm": 49, "650 nm": 49}, "permittivity_at_633_nm": {"ε1": 4.7, "ε2": 19}, "interband_ε2": {"0.5 eV": 25, "0.75 eV": 24, "1 eV": 31, "1.25 eV": 23, "1.5 eV": 16, "2 eV": 18, "3 eV": 12, "5 eV": 9.2}, "colour_CIELAB": {"L*": 73, "a*": 3, "b*": 2, "C*": 3}, "sunlight_absorbed_by_an_opaque_piece_percent": 51, "daylight_through_a_10_nm_film_percent": 29, "width_of_hyperbolic_range_eV": 0.0, "absorption_of_a_small_sphere_in_water_um2_per_um3": {"400 to 700 nm": 14, "700 to 1350 nm": 5.7}, "mean_interband_ε2_from_800_to_2500_nm": 24}, "ground_state": {"method": "r²SCAN", "program": "dft", "energy_above_hull_meV_per_atom": 0, "magnetic_order": "none"}, "notes_on_the_results": {"notes": ["The free electrons' plasma energy is 2.84 eV (3.5 along a, 2.8 along b and 2.1 along c). The plasmon is given for light polarised along a, where the crystal conducts best. That polarisation's ε₁ first rises through zero at 0.78 eV, but with an ε₂ of 16 that is too damped to count as a plasmon. The lowest zero that is sharp, or has little loss, is the plasmon at 15.45 eV.", "Up to 8 eV, the mean ε₂ of the transitions between bands has a local peak of 31 at 1.0 eV. For light polarised along a, the ε₂ of the transitions between bands is already over 1 at 0.3 eV, the lowest energy that is looked at, so no onset is given. A clear window, in which it stays under 1 just above the plasmon, is looked for only where the plasmon lies under 5 eV.", "At 633 nm, depending on the polarisation, it reflects 46% along a, 53% along b and 49% along c, a contrast of 7 points.", "The absorption of a small sphere of it in water has no strong, clear peak between 0.5 and 5 eV, but rises to 51 μm² per μm³ by 5 eV. The sphere's plasmon needs ε₁ near −3.5 and a small ε₂.", "From 4.82 eV to 5.44 eV, ε₁ is negative for one polarisation and positive for another, and that is the widest of several such stretches. But to count as hyperbolic it has to be larger in size than ε₂ in both, and no such range is 0.05 eV wide. Within that stretch it comes nearest at 5.21 eV, where ε is 0.04 + 9.6i along a, 0.83 + 8.2i along b and −1.0 + 9.9i along c."]}, "run_times": {"this_property": ["r²SCAN single point with independent-particle optics (16 atoms, 240 k-points, 120-point k-mesh for the optics, 256 bands, k·p interpolation between the k-points): 75 s on 16 vCPUs (AMD EPYC)."]}}